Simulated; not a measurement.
{"material": "amorphous SiO₂/largely crystalline HfO₂ with an oxide layer of 50% In and 50% Na", "family": "dipole layers between amorphous silica and largely crystalline hafnia", "design": {"dopant": "Na", "codopant": "In", "share": 50}, "added_cations_1e14_per_cm2": {"In": 3.63, "Na": 3.63}, "method": "Learned potentials made this structure. NEP89 quenched the two films, and PET-MAD relaxed them, and then, with every mass set to 25 u, melted the middle of the stack at 5000 K, held it at 3200 K for 4.5 ps, cooled it to 1400 K in 9 ps and then to 100 K, and relaxed it. r²SCAN at 500 eV (PAW, Γ point, dipole correction) then relaxed it for up to 12 steps, towards 0.12 eV/Å. Atoms tagged 0 stayed where the potentials put them, and those tagged 2 moved as one body. The undoped stacks' and crystalline oxides' values were calculated beforehand in the DFT code, with the same PAW files. A threshold shift is the vacuum step of a blank, which is the same stack with a layer of HfO₂, less this stack's.", "check_against_measurements": "This method missed its check: for six elements, differences between mean shifts were 0.32 V off, where 0.25 was allowed and predicting no change gives 0.44. That supports a large change's direction, and not its size. The other quantities are unchecked. No measured shift was compared for In. No measured shift was compared for Na.", "limits": "There is no silicon channel, gate metal or fixed charge, and the layer was put at the interface by hand. The potentials have no explicit long-range electrostatics. PET-MAD's energies favour large dipoles more than r²SCAN's do, so it probably exaggerates differences between layers. The slab's free faces can set its gap. The melt's height is fixed by an assumed volume for each oxide, which the added thickness mostly repeats.", "note": "This is one small glass. Its step scatters from glass to glass by 0.6 to 1.2 V, depending on the layer, so only the mean of many is a prediction. A state's shares are as the DFT code divides it among the atoms, and another division would give other shares.", "zero_of_the_shifts": "The blank only adds HfO₂ to HfO₂, which should shift nothing, yet its vacuum step lies 0.26 ± 0.05 V from that of the stack with no layer, for an unknown cause. So the zero of these shifts is unsure by about that much, and those from the blank were mostly more negative than the measured ones.", "threshold_shift_of_all_cells_V": {"mean": -0.918, "standard_error": 0.085, "cells": 128, "mean_from_the_stack_with_no_layer": -0.653}, "r2SCAN": {"vacuum_step_hafnia_less_silica_eV": -2.339, "slab_gap_eV": 3.147, "highest_filled_state_shares": {"Si": 0.03, "O": 0.96, "Hf": 0.0, "Na": 0.0, "In": 0.01}, "lowest_empty_state_shares": {"Si": 0.02, "O": 0.55, "Hf": 0.09, "Na": 0.04, "In": 0.29}, "threshold_shift_V": 0.946, "largest_force_left_eV_per_angstrom": 0.108, "dopants": {"In": {"effective_coordination_number": 4.46, "oxygen_bond_angstrom": 2.116, "share_of_its_oxygens_on_Si": 0.53, "share_of_its_oxygens_on_Hf": 0.65}, "Na": {"effective_coordination_number": 3.72, "oxygen_bond_angstrom": 2.398, "share_of_its_oxygens_on_Si": 0.62, "share_of_its_oxygens_on_Hf": 0.46}}, "Si_O_Si_bridges": 42, "oxygens_on_one_Si": 13, "O_O_bonds": 0}, "structure_from_the_learned_potentials": {"cell_angstrom": [10.5, 10.5, 28.0], "elements": "Si O O O O O O O O O Si Si O Si O O O O O Si O O Si Si Si O O Si O O O O O Si Si Si Si O O O Si O Si O O Si O Si O O O O O O O Si Si O O Si O Si Si O O Si O O O O O Si Hf Hf O Hf Hf O O O Hf O Hf O O O O O O O O O O O Hf Hf O O O O O O O O O O O Hf O O O Hf O Hf Hf O Hf O O Hf O Hf Hf O O Hf O O Hf O O Hf Hf O Hf O O O Hf O Hf O O Hf Na O O In Na O O O In O Na O In Na O In", "tags": "0100100000001111101000011001101000111101010101101010101100100110000111101112121222122222222111221122211212211212121112121222111221112121111212211111111111111111", "positions_angstrom": [[1.001, 0.464, 6.009], [0.813, 8.909, 9.514], [0.733, 9.462, 5.383], [10.414, 1.648, 5.668], [4.504, 0.928, 12.46], [9.079, 9.995, 8.347], [3.467, 5.588, 7.222], [7.79, 6.24, 5.021], [2.524, 7.428, 5.396], [0.857, 7.606, 7.334], [3.625, 1.691, 6.473], [9.263, 5.832, 5.604], [0.242, 3.056, 11.063], [4.476, 9.861, 11.905], [5.147, 4.395, 10.27], [8.888, 4.432, 11.964], [6.724, 5.927, 11.601], [1.061, 4.887, 7.571], [4.858, 1.273, 17.281], [0.24, 6.236, 7.964], [2.949, 3.075, 6.96], [9.174, 3.035, 7.701], [0.988, 7.881, 5.732], [7.751, 5.34, 12.701], [3.291, 1.96, 12.682], [4.939, 6.402, 5.073], [7.831, 2.153, 5.643], [1.244, 1.778, 10.746], [0.065, 6.45, 9.582], [4.55, 7.909, 7.153], [4.986, 2.082, 9.678], [6.599, 3.22, 7.701], [0.977, 0.293, 7.615], [2.572, 4.368, 7.834], [9.125, 2.914, 11.37], [0.111, 10.21, 8.854], [0.382, 7.762, 10.576], [7.476, 9.065, 10.166], [10.41, 6.859, 5.012], [3.162, 9.236, 12.662], [3.802, 6.824, 6.188], [8.256, 2.56, 10.047], [9.294, 2.764, 6.077], [7.608, 4.868, 9.332], [5.089, 1.95, 5.805], [6.272, 5.472, 10.067], [2.546, 2.058, 9.898], [7.906, 3.385, 8.678], [1.815, 1.327, 12.236], [3.947, 0.714, 7.706], [5.718, 9.03, 12.549], [9.305, 6.053, 7.228], [0.188, 0.758, 10.094], [6.349, 5.993, 7.183], [3.822, 5.916, 15.662], [3.925, 3.229, 10.187], [7.565, 9.588, 8.677], [6.233, 4.165, 5.246], [1.477, 7.238, 11.635], [6.339, 5.727, 5.576], [6.504, 0.295, 8.451], [4.959, 0.605, 9.021], [3.279, 1.003, 17.61], [2.498, 0.951, 5.561], [7.126, 8.416, 7.658], [6.422, 2.822, 6.114], [9.533, 4.225, 5.352], [9.837, 8.509, 11.617], [5.74, 6.872, 9.425], [2.906, 4.329, 9.39], [4.529, 10.041, 10.234], [5.906, 7.376, 7.888], [1.724, 3.111, 18.818], [7.059, 5.434, 17.728], [8.6, 8.918, 16.789], [8.824, 7.076, 22.56], [5.184, 8.459, 18.731], [1.82, 8.33, 20.975], [7.711, 6.076, 15.957], [1.823, 0.355, 21.17], [3.572, 9.742, 21.459], [5.322, 8.33, 20.977], [8.976, 7.72, 15.1], [0.076, 5.926, 22.983], [3.572, 3.119, 22.93], [8.823, 5.603, 21.174], [0.073, 8.366, 22.932], [5.321, 3.079, 20.974], [7.069, 3.118, 22.93], [7.072, 8.368, 22.935], [3.574, 0.679, 22.984], [3.556, 3.322, 11.83], [3.668, 4.224, 19.264], [0.078, 1.932, 18.602], [3.573, 4.491, 21.459], [0.073, 9.74, 21.462], [10.063, 2.695, 14.839], [3.318, 1.729, 19.096], [0.073, 3.117, 22.928], [7.072, 0.678, 22.988], [1.823, 3.08, 20.974], [7.1, 9.278, 19.211], [1.776, 4.804, 17.55], [3.573, 5.928, 22.986], [5.439, 4.113, 17.274], [8.822, 8.33, 20.977], [5.325, 0.354, 21.17], [8.824, 2.712, 18.95], [7.801, 1.378, 15.606], [5.322, 5.605, 21.171], [8.719, 3.975, 17.313], [7.072, 9.741, 21.464], [3.225, 7.39, 18.257], [1.824, 7.075, 22.557], [5.307, 2.784, 18.817], [0.44, 7.499, 17.952], [9.004, 0.792, 14.153], [8.822, 0.354, 21.175], [10.18, 5.516, 15.67], [5.323, 1.826, 22.558], [7.058, 4.111, 19.355], [8.822, 1.826, 22.559], [5.322, 7.076, 22.56], [7.071, 5.929, 22.984], [10.483, 4.366, 19.345], [1.871, 8.821, 18.722], [2.423, 10.168, 17.295], [0.073, 0.678, 22.984], [1.824, 1.827, 22.557], [8.294, 6.747, 13.342], [0.035, 9.591, 19.346], [8.784, 4.141, 15.306], [7.071, 4.492, 21.459], [0.418, 0.144, 14.313], [0.074, 4.491, 21.458], [5.57, 6.533, 18.344], [7.158, 1.639, 18.558], [8.63, 6.487, 18.547], [8.958, 8.475, 18.726], [1.825, 5.605, 21.167], [10.419, 5.626, 17.713], [3.569, 8.369, 22.929], [8.822, 3.08, 20.975], [3.759, 5.592, 17.54], [4.907, 3.973, 14.81], [3.667, 9.605, 19.415], [8.353, 9.361, 13.987], [6.847, 0.175, 16.982], [1.49, 5.043, 11.028], [3.137, 2.416, 14.228], [7.294, 4.356, 13.924], [0.337, 7.869, 14.597], [1.151, 8.933, 13.006], [5.54, 9.106, 16.911], [4.789, 8.136, 14.711], [8.783, 1.763, 12.46], [7.691, 8.532, 12.056], [1.749, 6.129, 14.819], [2.321, 2.191, 16.926], [1.419, 1.764, 15.099]]}, "structure_after_r2SCAN": {"cell_angstrom": [10.5, 10.5, 28.0], "elements": "Si O O O O O O O O O Si Si O Si O O O O O Si O O Si Si Si O O Si O O O O O Si Si Si Si O O O Si O Si O O Si O Si O O O O O O O Si Si O O Si O Si Si O O Si O O O O O Si Hf Hf O Hf Hf O O O Hf O Hf O O O O O O O O O O O Hf Hf O O O O O O O O O O O Hf O O O Hf O Hf Hf O Hf O O Hf O Hf Hf O O Hf O O Hf O O Hf Hf O Hf O O O Hf O Hf O O Hf Na O O In Na O O O In O Na O In Na O In", "tags": "0100100000001111101000011001101000111101010101101010101100100110000111101112121222122222222111221122211212211212121112121222111221112121111212211111111111111111", "positions_angstrom": [[1.001, 0.464, 6.009], [0.841, 8.907, 9.495], [0.733, 9.462, 5.383], [10.414, 1.648, 5.668], [4.576, 0.891, 12.403], [9.079, 9.995, 8.347], [3.467, 5.588, 7.222], [7.79, 6.24, 5.021], [2.524, 7.428, 5.396], [0.857, 7.606, 7.334], [3.625, 1.691, 6.473], [9.263, 5.832, 5.604], [0.286, 3.037, 11.042], [4.536, 9.822, 11.855], [5.163, 4.388, 10.234], [8.942, 4.402, 11.942], [6.742, 5.912, 11.571], [1.061, 4.887, 7.571], [5.003, 1.237, 17.115], [0.24, 6.236, 7.964], [2.949, 3.075, 6.96], [9.174, 3.035, 7.701], [0.988, 7.881, 5.732], [7.785, 5.313, 12.637], [3.36, 1.916, 12.623], [4.939, 6.402, 5.073], [7.831, 2.153, 5.643], [1.278, 1.755, 10.712], [0.063, 6.445, 9.578], [4.55, 7.909, 7.153], [5.006, 2.068, 9.672], [6.599, 3.22, 7.701], [0.977, 0.293, 7.615], [2.572, 4.368, 7.834], [9.169, 2.889, 11.328], [0.114, 10.199, 8.844], [0.42, 7.753, 10.548], [7.479, 9.078, 10.163], [10.41, 6.859, 5.012], [3.24, 9.199, 12.644], [3.802, 6.824, 6.188], [8.262, 2.551, 10.035], [9.294, 2.764, 6.077], [7.629, 4.873, 9.325], [5.089, 1.95, 5.805], [6.279, 5.47, 10.037], [2.568, 2.048, 9.857], [7.906, 3.385, 8.678], [1.877, 1.286, 12.189], [3.947, 0.714, 7.706], [5.775, 8.993, 12.501], [9.305, 6.053, 7.228], [0.201, 0.741, 10.09], [6.349, 5.993, 7.183], [3.927, 5.889, 15.462], [3.944, 3.22, 10.154], [7.565, 9.588, 8.677], [6.233, 4.165, 5.246], [1.533, 7.225, 11.59], [6.339, 5.727, 5.576], [6.504, 0.295, 8.451], [4.964, 0.597, 9.005], [3.428, 0.976, 17.452], [2.498, 0.951, 5.561], [7.126, 8.416, 7.658], [6.422, 2.822, 6.114], [9.533, 4.225, 5.352], [9.874, 8.486, 11.585], [5.745, 6.878, 9.425], [2.912, 4.325, 9.389], [4.538, 10.009, 10.194], [5.906, 7.376, 7.888], [1.864, 3.089, 18.626], [7.188, 5.4, 17.539], [8.712, 8.917, 16.654], [8.964, 7.037, 22.357], [5.303, 8.414, 18.532], [1.96, 8.291, 20.773], [7.881, 6.072, 15.811], [1.963, 0.317, 20.968], [3.713, 9.704, 21.257], [5.462, 8.292, 20.775], [9.078, 7.697, 14.974], [0.216, 5.887, 22.781], [3.712, 3.08, 22.728], [8.963, 5.565, 20.971], [0.213, 8.327, 22.73], [5.461, 3.041, 20.772], [7.209, 3.079, 22.727], [7.212, 8.33, 22.732], [3.714, 0.64, 22.781], [3.598, 3.295, 11.799], [3.81, 4.196, 19.07], [0.212, 1.904, 18.406], [3.713, 4.452, 21.256], [0.213, 9.702, 21.259], [10.191, 2.638, 14.702], [3.464, 1.696, 18.938], [0.213, 3.079, 22.726], [7.212, 0.64, 22.786], [1.963, 3.042, 20.772], [7.23, 9.239, 19.029], [1.91, 4.79, 17.379], [3.714, 5.89, 22.784], [5.571, 4.086, 17.072], [8.962, 8.292, 20.775], [5.465, 0.316, 20.967], [8.958, 2.678, 18.746], [7.936, 1.368, 15.52], [5.462, 5.566, 20.968], [8.839, 3.939, 17.119], [7.212, 9.702, 21.261], [3.358, 7.372, 18.044], [1.964, 7.037, 22.355], [5.445, 2.76, 18.619], [0.555, 7.454, 17.772], [9.089, 0.738, 14.063], [8.962, 0.315, 20.972], [10.332, 5.424, 15.484], [5.463, 1.787, 22.355], [7.194, 4.082, 19.162], [8.963, 1.788, 22.356], [5.462, 7.037, 22.357], [7.211, 5.891, 22.781], [10.614, 4.328, 19.148], [2.002, 8.791, 18.502], [2.548, 10.16, 17.09], [0.213, 0.64, 22.782], [1.964, 1.789, 22.355], [8.386, 6.704, 13.247], [0.178, 9.552, 19.153], [8.915, 4.085, 15.119], [7.211, 4.453, 21.256], [0.482, 0.068, 14.247], [0.214, 4.453, 21.256], [5.697, 6.502, 18.141], [7.292, 1.601, 18.411], [8.758, 6.442, 18.377], [9.102, 8.414, 18.553], [1.966, 5.567, 20.965], [10.545, 5.581, 17.502], [3.709, 8.331, 22.727], [8.962, 3.041, 20.773], [3.889, 5.564, 17.329], [5.007, 3.957, 14.586], [3.79, 9.58, 19.209], [8.411, 9.324, 13.902], [6.977, 0.119, 16.838], [1.498, 5.043, 10.987], [3.225, 2.361, 14.168], [7.315, 4.333, 13.855], [0.443, 7.818, 14.523], [1.224, 8.916, 12.946], [5.656, 9.06, 16.725], [4.791, 8.15, 14.537], [8.827, 1.736, 12.408], [7.734, 8.479, 12.008], [1.864, 6.032, 14.528], [2.466, 2.176, 16.789], [1.516, 1.668, 15.01]]}, "run_times": ["melt and quench of 2 cells with the learned potential PET-MAD, 64 runs (160 atoms): 1,886 to 6,805 s each on 4 vCPUs (AMD EPYC, Intel Xeon).", "r²SCAN relaxation, 128 runs (160 atoms): 115 to 591 s each on 16 vCPUs (AMD EPYC, Intel Xeon).", "HSE06 single point, 4 runs (160 atoms): 429 to 851 s each on 16 vCPUs (AMD EPYC, Intel Xeon)."]}